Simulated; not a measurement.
{"formula": "LiTiS2", "space_group": "P-3m1", "property": "surface energy and work function", "of": {"face": "(1 0 -1 0)", "termination": "S, with LiTi at 1.01 Å beneath it as cut"}, "method": {"name": "r²SCAN on a slab", "program": "dft", "known_error": "In our r²SCAN tests on four faces of Fe and Ni, work functions were 0.25 to 1.0 eV too low, and Fe's mean surface energy matched measurement; other magnets' are untested."}, "notes": ["The slab was started in the crystal's magnetic order, and no other was tried at the face.", "The surface stress is rough: in our test on one face of a metal, it went from 0.8 to 1.9 N/m with the mesh and the thickness.", "The moments are sizes, for each element's outermost atoms, however deep those lie. Each is within a sphere whose radius is about 0.4 of its atom's shortest bond, so a change in that bond at the face changes the value by that alone.", "The cut breaks 9.3 Li–S (2.59 Å) and 9.3 Ti–S (2.48 Å) bonds per nm², for the two new faces together.", "The slab is bare and stoichiometric. A learned potential (PET-OMat) chose its cut and starting positions, from which r²SCAN relaxed it. A reconstruction may have been missed, and no other thickness was tried.", "The remaining notes are on the crystal's structure and ground state.", "Without a U, r²SCAN can turn an insulating sulfide or selenide with moments into a metal, as r²SCAN did GaV₄S₈ in our tests, though most such metals had no gap in HSE06 either.", "r²SCAN can give a metal moments that are too large, or that the real one lacks, and can choose the wrong order."], "caution": "The crystal's structure or ground state is in some doubt; see the notes after the results.", "values": {"surface_energy_J_per_m2": 0.7, "work_function_eV": 4.63, "tensile_surface_stress_averaged_over_directions_N_per_m": 0.6, "outer_atoms_move_out_from_slab_middle_A": {"S": -0.09}, "moment_within_spheres_of_topmost_atoms_μB": {"Ti": 0.23}, "their_moment_within_spheres_in_the_crystal_μB": {"Ti": 0.67}}, "structure": {"cell": {"a": 3.479, "c": 6.158}, "sites": [["Li", "1a", 0, 0, 0], ["Ti", "1b", 0, 0, 0.5], ["S", "2d", "1/3", "2/3", 0.2647]], "relaxed_in": "r²SCAN", "starting_structure": "a measured one from the Crystallography Open Database", "slab": {"atoms": 16, "thickness_A": 12.1, "surface_cell": {"a": 3.48, "b": 6.16, "gamma": 90.0}}}, "ground_state": {"method": "r²SCAN", "program": "dft", "energy_above_hull_meV_per_atom": 0, "magnetic_order": "ferromagnetic", "kind_of_order_is_decided_in_this_method": false}, "notes_on_the_results": {"notes": ["The remaining notes are on the crystal's structure and ground state.", "The magnetic order is undecided, since the lowest states are too close to rank with confidence."]}, "run_times": {"this_property": ["The learned potential PET-OMat, first guess at the structure, which DFT may not use (4 atoms): 11 s on 4 vCPUs (AMD EPYC).", "The learned potential PET-OMat, screening and relaxations of candidate slabs, 3 runs (at most 96 atoms): from 23 s (1 face) to 2.0 min (12 faces) on 16 vCPUs (Intel Xeon), summing to 2.8 min.", "r²SCAN relaxation in a fixed cell, 4 runs (spin-polarised, cell with vacuum): from 35 s (16 atoms, 66 k-points, 5 steps) to 58 s (24 atoms, 66 k-points, 6 steps) on 16 vCPUs, summing to 3.0 min.", "r²SCAN single point, 5 runs (spin-polarised): from 13 s (16 atoms, 144 k-points, cell with vacuum) to 56 s (24 atoms, 144 k-points, cell with vacuum) on 16 vCPUs, summing to 2.3 min.", "r²SCAN single point (4 atoms, 3,168 k-points, spin-polarised): 1.8 min on 4 vCPUs (Intel Xeon).", "Together these used 2.3 vCPU-hours.", "These runs were for 3 cuts of its faces together."]}}